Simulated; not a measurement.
{"formula": "TaS3", "space_group": "P2_1/m", "property": "phonon spectrum", "method": {"name": "harmonic phonons by finite displacements in r²SCAN+rVV10", "program": "The DFT code for the forces and phonopy 4.13 for the interpolation, with our own scripts for the force constants and sums", "known_error": "In our tests of r²SCAN on insulators without moments, the highest optical frequency at Γ, without any longitudinal shift, was typically 1.3% from the measured one (91 crystals) and the entropy at 298 K 1.2% (62), with nine in ten within about 6 and 4%, but one soft polar mode was 30% too low."}, "notes": ["The force constants are from frozen waves at 8 distinct wavevectors, on a superlattice that is at least 6 Å across. The softest waves were calculated again with more k-points.", "The band gap in r²SCAN+rVV10 is too small for Born charges, so the LO–TO splitting is left out near Γ, and the top of each band of modes may be too low. So may the highest frequency, and any gap between the bands may be too wide or not be real.", "The sums over the modes are given whether or not the crystal survives to each temperature, and leave out anharmonicity and thermal expansion.", "An instability between the calculated wavevectors could be missed, as could a weak one to a uniform strain.", "The Debye temperature is that of a Debye spectrum with the same mean frequency, and can lie far from the usual one, which rests on the sound waves.", "The dispersion's lines are in the reciprocal axes of the conventional cell, and run from Γ up to the wave that doubles the primitive cell. A point with * is interpolated, which is least sure for the lowest branches, and can make a real mode imaginary. On a superlattice under 10 Å across, a low mode with * can be off by half or more, as one was in our test of HfVGe. Without the LO–TO splitting, its longitudinal modes may be too low at ζ = 0, and any interpolated point is less sure.", "Wavevectors q are in the reciprocal axes of the conventional cell.", "The values leave out spin–orbit coupling.", "The remaining notes are on the crystal's structure and ground state.", "A crystal with this formula and space group has been made, but this one began from another, predicted structure, and needn't have the same arrangement of atoms."], "caution": "Some of these results are doubtful; see the notes after them.", "values": {"has_imaginary_modes": false, "highest_frequency_cm-1": 397, "optical_frequencies_at_gamma_cm-1": [65, 82, 82, 93, 93, 114, 122, 122, 147, 167, 167, 186, 188, 198, 202, 208, 223, 225, 236, 241, 249, 250, 253, 264, 265, 271, 280, 281, 290, 307, 308, 309, 312, 313, 327, 337, 344, 347, 363, 369, 379, 384, 386, 390, 397], "frequencies_at_zone_boundary_cm-1": {"q = (0, 0, 1/2)": [19, 42, 42, 51, 73, 76, 90, 100, 110, 113, 130, 146, 167, 187, 189, 189, 204, 205, 214, 218, 222, 229, 247, 247, 249, 260, 264, 264, 269, 282, 284, 289, 308, 308, 310, 316, 322, 322, 334, 339, 354, 365, 368, 382, 386, 386, 390, 395], "q = (1/2, 0, 1/2)": [19, 22, 41, 64, 83, 83, 88, 90, 109, 117, 128, 145, 171, 172, 190, 190, 196, 203, 205, 219, 224, 236, 242, 248, 252, 252, 262, 268, 270, 275, 281, 290, 307, 307, 311, 314, 320, 332, 337, 341, 347, 361, 372, 380, 386, 386, 391, 393], "q = (1/2, 0, 0)": [34, 41, 44, 52, 69, 79, 90, 98, 108, 115, 132, 147, 172, 181, 186, 188, 206, 208, 211, 215, 223, 229, 246, 246, 247, 260, 262, 266, 271, 281, 284, 289, 307, 311, 312, 316, 318, 326, 334, 337, 354, 364, 368, 382, 385, 385, 388, 397], "q = (1/2, 1/2, 1/2)": [84, 84, 112, 112, 117, 117, 133, 133, 143, 143, 163, 163, 168, 168, 192, 192, 211, 211, 236, 236, 263, 263, 276, 276, 285, 285, 293, 293, 302, 302, 312, 312, 324, 324, 331, 331, 346, 346, 355, 355, 358, 358, 359, 359, 370, 370, 377, 377], "q = (0, 1/2, 0)": [86, 86, 111, 111, 116, 116, 133, 133, 143, 143, 164, 164, 169, 169, 190, 190, 212, 212, 234, 234, 263, 263, 278, 278, 283, 283, 293, 293, 300, 300, 310, 310, 326, 326, 331, 331, 347, 347, 352, 352, 358, 358, 359, 359, 371, 371, 377, 377], "q = (0, 1/2, 1/2)": [87, 87, 113, 113, 116, 116, 130, 130, 141, 141, 162, 162, 167, 167, 191, 191, 213, 213, 236, 236, 265, 265, 277, 277, 280, 280, 294, 294, 305, 305, 314, 314, 324, 324, 327, 327, 344, 344, 354, 354, 358, 358, 358, 358, 371, 371, 377, 377], "q = (1/2, 1/2, 0)": [88, 88, 113, 113, 117, 117, 131, 131, 142, 142, 162, 162, 169, 169, 190, 190, 213, 213, 234, 234, 263, 263, 277, 277, 281, 281, 292, 292, 304, 304, 316, 316, 326, 326, 328, 328, 346, 346, 354, 354, 355, 355, 359, 359, 371, 371, 378, 378]}, "dispersion_cm-1": {"(ζ, 0, 0)": {"ζ = 0": [0, 0, 0, 65, 82, 82, 93, 93, 114, 122, 122, 147, 167, 167, 186, 188, 198, 202, 208, 223, 225, 236, 241, 249, 250, 253, 264, 265, 271, 280, 281, 290, 307, 308, 309, 312, 313, 327, 337, 344, 347, 363, 369, 379, 384, 386, 390, 397], "ζ = 1/4*": [20, 25, 40, 54, 67, 89, 95, 96, 105, 116, 133, 146, 167, 178, 186, 187, 202, 203, 209, 220, 224, 232, 244, 248, 248, 256, 264, 265, 272, 280, 283, 290, 307, 310, 310, 314, 315, 327, 336, 338, 352, 364, 368, 380, 384, 385, 389, 397], "ζ = 1/2": [34, 41, 44, 52, 69, 79, 90, 98, 108, 115, 132, 147, 172, 181, 186, 188, 206, 208, 211, 215, 223, 229, 246, 246, 247, 260, 262, 266, 271, 281, 284, 289, 307, 311, 312, 316, 318, 326, 334, 337, 354, 364, 368, 382, 385, 385, 388, 397]}, "(0, ζ, 0)": {"ζ = 0": [0, 0, 0, 65, 82, 82, 93, 93, 114, 122, 122, 147, 167, 167, 186, 188, 198, 202, 208, 223, 225, 236, 241, 249, 250, 253, 264, 265, 271, 280, 281, 290, 307, 308, 309, 312, 313, 327, 337, 344, 347, 363, 369, 379, 384, 386, 390, 397], "ζ = 1/4*": [62, 75, 83, 90, 102, 108, 116, 121, 133, 140, 144, 147, 169, 169, 186, 191, 205, 216, 233, 237, 249, 257, 259, 264, 273, 275, 279, 281, 288, 294, 300, 302, 307, 315, 321, 324, 331, 335, 336, 344, 345, 356, 360, 367, 371, 376, 379, 385], "ζ = 1/2": [86, 86, 111, 111, 116, 116, 133, 133, 143, 143, 164, 164, 169, 169, 190, 190, 212, 212, 234, 234, 263, 263, 278, 278, 283, 283, 293, 293, 300, 300, 310, 310, 326, 326, 331, 331, 347, 347, 352, 352, 358, 358, 359, 359, 371, 371, 377, 377]}, "(0, 0, ζ)": {"ζ = 0": [0, 0, 0, 65, 82, 82, 93, 93, 114, 122, 122, 147, 167, 167, 186, 188, 198, 202, 208, 223, 225, 236, 241, 249, 250, 253, 264, 265, 271, 280, 281, 290, 307, 308, 309, 312, 313, 327, 337, 344, 347, 363, 369, 379, 384, 386, 390, 397], "ζ = 1/4*": [16, 23, 40, 53, 67, 89, 96, 96, 105, 117, 132, 145, 166, 178, 188, 190, 201, 201, 213, 220, 223, 231, 245, 248, 251, 257, 263, 266, 270, 281, 282, 290, 308, 308, 310, 314, 317, 325, 336, 340, 352, 364, 368, 380, 385, 386, 389, 396], "ζ = 1/2": [19, 42, 42, 51, 73, 76, 90, 100, 110, 113, 130, 146, 167, 187, 189, 189, 204, 205, 214, 218, 222, 229, 247, 247, 249, 260, 264, 264, 269, 282, 284, 289, 308, 308, 310, 316, 322, 322, 334, 339, 354, 365, 368, 382, 386, 386, 390, 395]}}, "density_of_states": {"bin_width_cm-1": 20, "percent_of_modes": [0, 1, 2, 2, 5, 6, 4, 4, 5, 5, 5, 4, 5, 9, 8, 8, 8, 9, 8, 4]}, "mean_frequency_cm-1": 245, "mean_frequency_by_element_cm-1": {"Ta": 147, "S": 278}, "debye_temperature_of_the_mean_frequency_K": 470, "widest_gap_cm-1": 0, "zero_point_energy_meV_per_atom": 45.6, "vibrational_free_energy_meV_per_atom": {"50 K": 45, "100 K": 43, "200 K": 31, "298 K": 9, "600 K": -97, "1000 K": -297}, "vibrational_entropy_J_per_K_mol_atoms": {"50 K": 1.8, "100 K": 6.5, "200 K": 16.9, "298 K": 25.2, "600 K": 41.4, "1000 K": 53.9}, "isochoric_heat_capacity_J_per_K_mol_atoms": {"50 K": 3.7, "100 K": 10.6, "200 K": 19.0, "298 K": 21.9, "600 K": 24.1, "1000 K": 24.6}, "isochoric_specific_heat_at_298_K_J_per_g_K": 0.316, "mean_on_site_force_constant_N_per_m": {"Ta": 299, "S": 158}, "rms_displacement_along_one_axis_at_298_K_Å": {"Ta": 0.069, "S": 0.083}, "rms_displacement_along_one_axis_at_0_K_Å": {"Ta": 0.029, "S": 0.047}, "rms_displacement_by_axis_at_298_K_Å": {"Ta": {"a": 0.076, "b": 0.063, "c": 0.072}, "S": {"a": 0.086, "b": 0.075, "c": 0.089}}}, "structure": {"cell": {"a": 9.404, "b": 3.386, "c": 9.869, "beta": 107.43}, "sites": [["Ta", "2e", 0.0529, 0.25, 0.3294], ["Ta", "2e", 0.37, 0.25, 0.8078], ["S", "2e", 0.1157, 0.25, 0.6028], ["S", "2e", 0.4307, 0.25, 0.0896], ["S", "2e", 0.5901, 0.25, 0.3679], ["S", "2e", 0.7387, 0.25, 0.6007], ["S", "2e", 0.7983, 0.25, 0.1297], ["S", "2e", 0.9188, 0.25, 0.8396]], "relaxed_in": "r²SCAN+rVV10", "starting_structure": "a guess, made by putting other elements into another crystal's structure, and relaxing or resizing it with learned potentials"}, "ground_state": {"method": "r²SCAN+rVV10", "program": "dft", "energy_above_hull_meV_per_atom": 8, "magnetic_order": "none"}, "notes_on_the_results": {"notes": ["With so small a gap the electrons are smeared by 0.15 eV, as a metal's are, which can put some of them across it.", "The zone's boundary is listed only where a wave doubles the cell. The softest mode there has 61% of its kinetic energy on Ta and 39% on S. S moves furthest.", "The spectrum has no gap wider than 6 cm⁻¹.", "The displacements are rough, since they rest on long waves that slide layers, chains or molecules past one another.", "The remaining notes are on the crystal's structure and ground state.", "The crystal lies 8 meV per atom above another structure of this formula, a measured one (COD 4514335) in space group P2_1/m too but with its atoms arranged differently.", "In r²SCAN+rVV10, a gap as narrow as this crystal's is often half the real one, or less."]}, "run_times": {"this_property": ["r²SCAN+rVV10 single point, 162 runs: from 9 s (16 atoms, 144 k-points) to 1.8 min (32 atoms, 192 k-points) on 16 vCPUs (AMD EPYC), summing to 1.8 h.", "phonopy, phonon spectrum and thermal properties from given force constants (16 atoms): 2 s on 4 vCPUs (AMD EPYC).", "phonopy, phonon density of states from given force constants (16 atoms): 2 s on 4 vCPUs (AMD EPYC).", "phonopy, phonon dispersion from given force constants (16 atoms): 2 s on 4 vCPUs (AMD EPYC).", "Together these used 28 vCPU-hours."]}}